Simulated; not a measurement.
{"formula": "Ti3TaO8", "space_group": "P1", "property": "magnetic ground state among collinear orders", "method": {"name": "r²SCAN+U (U = 1.4 eV on Ti)", "program": "dft", "known_error": "On oxides and halides with a U in our tests, it told rightly whether a magnet has a net moment or is an antiferromagnet in 158 of 184, missed measured ordered moments by 0.3 μB on average, and gave an order to 10 of 11 that really have none."}, "notes": ["The moments are spins alone, and a site's is that within a sphere whose radius is about 0.4 of its atom's shortest bond.", "A label such as Ti2 counts that element's sites, in the structure's order.", "The values with spin–orbit coupling rest on a further run, with no atom moved and the spins started along c. All the others leave it out.", "The crystal's structure is within 0.1 Å of space group P2.", "A U can give moments to a compound with one d electron that really has none, as it does the metal SrVO₃, and VO₂, whose ions really pair.", "With a U, an order of the d orbitals can distort a crystal far more than it really does."], "caution": "Some of these results are doubtful; see the notes after them.", "values": {"magnetic_order": "antiferromagnetic", "kind_of_order_is_decided_in_this_method": false, "net_moment_μB_per_formula_unit": 0.0, "site_moments_μB": {"Ti2": [0.64, -0.64]}, "with_spin_orbit": {"sizes_of_spin_moments_μB": {"Ti": {"from": 0.0, "to": 0.64}}}, "without_it_on_the_same_k_points": {"sizes_of_spin_moments_μB": {"Ti": {"from": 0.0, "to": 0.64}}}, "list_of_orders": [{"order": "the ground state's order (spins opposed in all of the Ti2–Ti2 pairs at 4.62 Å, all at 5.01 Å and none at 5.58 Å)", "energy_meV_per_magnetic_atom": -0.8}, {"order": "spins opposed in all of the Ti2–Ti2 pairs at 4.62 Å, none at 5.01 Å and none at 5.58 Å", "energy_meV_per_magnetic_atom": -0.3}, {"order": "spins opposed in all of the Ti2–Ti2 pairs at 4.62 Å, all at 5.01 Å and all at 5.58 Å", "energy_meV_per_magnetic_atom": -0.1}, {"order": "parallel spins", "energy_meV_per_magnetic_atom": 0}]}, "structure": {"cell": {"a": 4.62, "b": 5.01, "c": 5.576, "alpha": 90.47, "beta": 90.28, "gamma": 90.18}, "sites": [["Ti", "1a", 0, 0, 0], ["Ti", "1a", 0.0027, 0.4872, 0.6712], ["Ti", "1a", 0.4985, 0.498, 0.155], ["Ta", "1a", 0.5053, 0.9932, 0.5007], ["O", "1a", 0.2336, 0.6601, 0.9481], ["O", "1a", 0.2402, 0.1475, 0.7196], ["O", "1a", 0.2751, 0.1636, 0.2097], ["O", "1a", 0.2889, 0.6658, 0.4364], ["O", "1a", 0.7277, 0.3238, 0.4442], ["O", "1a", 0.7365, 0.8236, 0.206], ["O", "1a", 0.7732, 0.3174, 0.9574], ["O", "1a", 0.7787, 0.8385, 0.7122]], "relaxed_in": "r²SCAN+U (U = 1.4 eV on Ti)", "starting_structure": "a guess, made by putting other elements into another crystal's structure, and relaxing or resizing it with learned potentials"}, "ground_state": {"method": "r²SCAN+U", "program": "dft", "energy_above_hull_meV_per_atom": 11}, "notes_on_the_results": {"notes": ["By their coarse meshes of k-points, the list's energies can be several meV off.", "The lowest orders that were compared lie within 1 meV per magnetic atom of each other, so in this method the crystal would order only below about 10 K, if at all, unless other pairs of spins couple more strongly.", "The crystal's relaxation began in space group P2 with 12 atoms in the primitive cell, and didn't keep that symmetry.", "The magnetic order is undecided, since the lowest states are too close to rank with confidence. One of them has a net moment of 1.0 μB per formula unit, and the values are for another. Spins are opposed in all of the Ti2–Ti2 pairs at 4.62 Å and in all at 5.01 Å. The spins form alternating (1 −1 0) layers, 3.4 Å apart.", "This is the lowest state found from nine collinear starts. The list's distances and energies, per magnetic atom, are from rougher runs with fewer k-points, on the structure relaxed from parallel spins. With the full k-points, and relaxed only where that promised a gain, this state lies 0.8 meV per magnetic atom below parallel spins. The gap depends on the order: in r²SCAN+U and on the same k-points, another state, with a net moment of 1.0 μB per formula unit, has a gap that is 0.16 eV narrower. The list leaves out further states, from +0.1 up. The atoms that count as magnetic here are 1/3 of the Ti.", "The electrons with a U may settle in several states, and this is the lowest that a search found in this cell. The orbitals with a U have less symmetry than the starting structure, and the atoms were free to follow. A run that starts from free atoms' orbitals, with high parallel spins, ends instead in a metal. Before DFT's relaxation, which may have begun from a structure that a learned potential had relaxed, that lies 3 meV per atom above the lowest state that a search of the orbitals finds."]}}